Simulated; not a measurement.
{"formula": "Fe2TeSe3", "space_group": "Pm", "property": "magnetic ground state among collinear orders", "method": {"name": "r²SCAN", "program": "dft", "known_error": "On metals of V to Ni other than oxides and halides in our tests, it told rightly whether a magnet has a net moment or is an antiferromagnet in 82 of 96, made strong magnets' net moments 14% too large on average, and gave moments to 13 of 22 that have no magnetic order. Its competing phases and elements may have used any of our builds. Put on one zero, their energies agreed within 0.13 meV per atom in nine of ten, but about one magnetic run in fifty ended in another state."}, "notes": ["The moments are spins alone, and a site's is that within a sphere whose radius is about 0.4 of its atom's shortest bond.", "A label such as Fe1 counts that element's sites, in the structure's order.", "The values with spin–orbit coupling rest on a further run, with no atom moved and the spins started along c. All the others leave it out.", "The polarisation is averaged over about 0.1 eV, and is negative since it favours the spin of the negative moments.", "Moments that are too large can reverse the polarisation's sign, as they do in iron.", "In our tests r²SCAN made most magnetic metals' net moments too large, a few by over half. A weak moment can be several times too large, and even a large one may not be real.", "Without a U, r²SCAN can turn an insulating sulfide or selenide with moments into a metal, as r²SCAN did GaV₄S₈ in our tests, though most such metals had no gap in HSE06 either."], "caution": "Some of these results are doubtful; see the notes after them.", "values": {"magnetic_order": "ferrimagnetic", "kind_of_order_is_decided_in_this_method": false, "net_moment_μB_per_formula_unit": 0.01, "magnetisation_T": 0.001, "site_moments_μB": {"Fe1": 3.2, "Fe2": -3.18}, "spin_polarisation_at_fermi_level_percent": -12, "with_spin_orbit": {"sizes_of_spin_moments_μB": {"Fe": 3.19}}, "without_it_on_the_same_k_points": {"sizes_of_spin_moments_μB": {"Fe": 3.19}}, "list_of_orders": [{"order": "the ground state's order (spins opposed in none of the Fe1–Fe1 pairs at 3.81 Å, all of the Fe1–Fe2 pairs at 4.41 Å, all at 4.46 Å and all at 4.52 Å)", "energy_meV_per_magnetic_atom": -174}, {"order": "spins opposed in none of the Fe1–Fe1 pairs at 3.81 Å, none of the Fe1–Fe2 pairs at 4.41 Å, none at 4.46 Å and all at 4.52 Å", "energy_meV_per_magnetic_atom": -74}, {"order": "spins opposed in all of the Fe1–Fe1 pairs at 3.81 Å, half of the Fe1–Fe2 pairs at 4.41 Å, half at 4.46 Å and half at 4.52 Å", "energy_meV_per_magnetic_atom": -63}, {"order": "parallel spins", "energy_meV_per_magnetic_atom": 0}]}, "structure": {"cell": {"a": 5.263, "b": 3.811, "c": 6.289, "beta": 91.17}, "sites": [["Fe", "1a", 0, 0, 0], ["Fe", "1b", 0.4815, 0.5, 0.5197], ["Te", "1a", 0.8003, 0, 0.3798], ["Se", "1a", 0.1912, 0, 0.639], ["Se", "1b", 0.3043, 0.5, 0.1281], ["Se", "1b", 0.6822, 0.5, 0.8848]], "relaxed_in": "r²SCAN", "starting_structure": "a calculated one from the Open Quantum Materials Database"}, "ground_state": {"method": "r²SCAN", "program": "dft", "energy_above_hull_meV_per_atom": 115}, "notes_on_the_results": {"notes": ["By their coarse meshes of k-points, the list's energies can be several meV off.", "The magnetic order is undecided, since the lowest states are too close to rank with confidence. The values are for one of them. Its opposed Fe moments are equal, as in an antiferromagnet, and it counts as ferrimagnetic only because no symmetry relates their sites. Spins are parallel out to 3.81 Å, and opposed in all of the Fe1–Fe2 pairs at 4.41 Å and in all at 4.46 Å.", "This is the lowest state found from 14 collinear starts. The list's distances and energies, per Fe, are from rougher runs with fewer k-points, on one structure close to the final one. With the two compared states relaxed and with the full k-points, this state lies 1.0 meV per Fe below the state without moments. The list leaves out further states, from −39 up."]}}